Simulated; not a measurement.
{"formula": "La3Au3Zn8", "space_group": "Immm", "property": "relaxed structure and formation energy", "method": {"name": "r²SCAN", "program": "dft", "known_error": "On alloys and other crystals with few anions or none in our tests, it missed measured formation enthalpies by 0.05 eV per atom and volumes by 1.5% on average. Its competing phases and elements may have used any of our builds. Put on one zero, their energies agreed within 0.13 meV per atom in nine of ten, but about one magnetic run in fifty ended in another state."}, "notes": ["A learned potential took the relaxation's first steps, and DFT finished it. No distortion of lower symmetry was looked for, except any that an order of spins or orbitals brings, so the crystal may be unstable against one.", "The values with spin–orbit coupling rest on a further run, with no atom moved. All the others leave it out.", "The hull is built from a list of measured and predicted phases of these elements, in the same method. Most of those were relaxed by a learned potential and then loosely by DFT, which in a few left the potential's cell as it was.", "In our tests the cohesive energies of 22 transition metals missed by 0.4 eV per atom on average, and a compound carries its elements' errors in proportion.", "The states at the Fermi level are averaged over about 0.1 eV.", "A label such as La1 counts that element's sites, in the structure's order.", "The formation energy is relative to double hcp La, fcc Au and hcp Zn."], "structure": {"cell": {"a": 4.471, "b": 9.252, "c": 13.331}, "sites": [["La", "2a", 0, 0, 0], ["La", "4i", 0, 0, 0.3116], ["Au", "2d", 0.5, 0, 0.5], ["Au", "4h", 0, 0.2334, 0.5], ["Zn", "8l", 0, 0.2791, 0.1316], ["Zn", "8l", 0, 0.3606, 0.3243]], "relaxed_in": "r²SCAN", "before_relaxation": {"source": "a calculated one from the Alexandria database", "space_group": "Immm", "cell": {"a": 4.531, "b": 9.276, "c": 13.45}, "sites": [["La", "2a", 0, 0, 0], ["La", "4i", 0, 0, 0.3113], ["Au", "2d", 0.5, 0, 0.5], ["Au", "4h", 0, 0.2316, 0.5], ["Zn", "8l", 0, 0.2789, 0.1329], ["Zn", "8l", 0, 0.3612, 0.3246]]}}, "values": {"formation_energy_eV_per_atom": -0.488, "energy_above_hull_meV_per_atom": 50, "cohesive_energy_eV_per_atom": 2.91, "band_gap_eV": 0.0, "states_at_fermi_level_per_eV_per_atom": 0.51, "unenhanced_sommerfeld_coefficient_mJ_per_K2_per_mol_of_atoms": 1.2, "density_g_per_cm3": 9.22, "volume_Å3_per_atom": 19.69, "magnetic_order": "none", "formation_energy_with_spin_orbit_eV_per_atom": -0.497, "band_gap_with_spin_orbit_eV": 0.0, "states_at_fermi_level_with_spin_orbit_per_eV_per_atom": 0.5, "dimensions_of_bonding": 3, "is_polar": false, "nearest_neighbours_Å": {"Zn–Zn": 2.58, "Au–Zn": 2.62, "La–Zn": 3.12}, "neighbours": {"La1": "12 Zn (4 at 3.12 and 8 at 3.48 Å) and 4 Au at 3.33 Å", "La2": "12 Zn at 3.12 to 3.52 Å and 4 Au (2 at 3.31 and 2 at 3.36 Å)", "Au1": "4 Zn at 2.69 Å, 4 Au at 3.11 Å and 4 La at 3.36 Å [cuboctahedron]", "Au2": "6 Zn (2 at 2.62 and 4 at 2.84 Å), 2 Au at 3.11 Å and 4 La (2 at 3.31 and 2 at 3.33 Å)", "Zn1": "3 Zn (2 at 2.65 and 1 at 2.68 Å), 3 Au (1 at 2.69 and 2 at 2.84 Å) and 4 La (3 at 3.12 and 1 at 3.52 Å) [1 more Zn at 3.51 Å]", "Zn2": "4 Zn (1 at 2.58, 2 at 2.65 and 1 at 2.68 Å), 1 Au at 2.62 Å and 5 La (2 at 3.15, 1 at 3.34 and 2 at 3.48 Å)"}, "lowest_mixture_of_other_formulas": [{"formula": "La3Zn22", "space_group": "I4_1/amd", "share_of_atoms": 0.496, "formation_energy_eV_per_atom": -0.314, "structure_is_from": "the Materials Project"}, {"formula": "La3Au4Zn2", "space_group": "C2/m", "share_of_atoms": 0.393, "formation_energy_eV_per_atom": -0.798, "structure_is_from": "OQMD"}, {"formula": "La3Au5Zn6", "space_group": "Immm", "share_of_atoms": 0.111, "formation_energy_eV_per_atom": -0.622, "structure_is_by_analogy": true}], "energy_above_that_mixture_meV_per_atom": 50}, "notes_on_the_results": {"notes": ["Another structure of this formula, one from Alexandria in space group C2/m, lies 36 meV per atom below the crystal. That structure has a formation energy of −0.525 eV per atom and 19.7 Å³ per atom, and is listed with 14 atoms in its primitive cell. On its own mesh of k-points, that structure's gap is zero in r²SCAN.", "No lower state came from starting with parallel spins."]}, "run_times": {"relaxation_and_ground_state": ["The learned potential PET-MAD, first guess at the structure, which DFT may not use (14 atoms): 11 s on 4 vCPUs (AMD EPYC).", "r²SCAN single point, 2 runs (14 atoms): 20 s (135 k-points, light settings) and 29 s (45 k-points, spin-polarised) on 4 vCPUs (Intel Xeon).", "r²SCAN single point, 3 runs (14 atoms): from 11 s (135 k-points, spin-polarised, light settings) to 19 s (324 k-points) on 16 vCPUs (Intel Xeon), summing to 43 s.", "r²SCAN relaxation (14 atoms, 135 k-points, 6 steps): 33 s on 16 vCPUs (Intel Xeon).", "r²SCAN single point with band energies (14 atoms, 189 k-points, bands at 135 k-points): 28 s on 16 vCPUs (Intel Xeon).", "r²SCAN single point with density of states (14 atoms, 135 k-points, 1,080-point k-mesh for the density of states): 21 s on 16 vCPUs (Intel Xeon).", "r²SCAN+SOC single point with density of states (14 atoms, 135 k-points, 1,080-point k-mesh for the density of states): 96 s on 16 vCPUs (Intel Xeon).", "Together these used 63 vCPU-minutes."]}}